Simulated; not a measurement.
{"formula": "Zr2IrPdCu2Al2", "space_group": "P-4m2", "property": "orbital make-up of the electronic states", "method": {"name": "r²SCAN, with Löwdin's projections of the states", "program": "our DFT code", "known_error": "In our tests on 61 crystals, our DFT code and VASP agreed within 0.05 eV on a centre and 1 point on a share nine times in ten, but another choice of orbitals often changes a share by 10 to 60% of itself, and typically moves a centre by 0.1 eV, or by 0.3 for an early metal's d and 0.7 for a metal's p."}, "notes": ["Our DFT code projects the states on free atoms' orbitals, made orthogonal by Löwdin's method, and our own script averages over energy, so counts and shares are approximate.", "A shell's centre is the mean energy of the middle 80% of its filled states, over all its element's atoms, and its marks are the means around their 10% and 90% points. Its count includes its share of the bonds, so a formally empty shell has one too.", "Energies are from the Fermi level, and states are counted down to −12 eV, or −17 for Zr 4d and Al 3p. A shell may have gaps between its marks, so its centre is a mean and needn't be a level. Weight in a distant band can pull a mark far out, and the centre too.", "Densities of states are of both spins, and are converged to about 5%, except beside narrow peaks and in dips. Those at the Fermi level are averaged over about 0.1 eV, so beside a steep edge they take in its tail.", "The rest of the states lies in shells that aren't named, such as most elements' outer s, or in no orbital, as between the atoms. Most metals' empty p shells aren't projected on, so their neighbours' counts and shares take in part of that weight.", "These states are calculated without spin–orbit coupling, which would split Ir 5d."], "values": {"filled_shells": {"Zr 4d": {"electrons_per_atom": 3.2, "centre_eV": -2.77, "lower_mark_eV": -5.7, "upper_mark_eV": -0.3}, "Ir 5d": {"electrons_per_atom": 8.0, "centre_eV": -3.16, "lower_mark_eV": -4.9, "upper_mark_eV": -1.4}, "Pd 4d": {"electrons_per_atom": 9.2, "centre_eV": -3.87, "lower_mark_eV": -5.1, "upper_mark_eV": -2.4}, "Cu 3d": {"electrons_per_atom": 9.7, "centre_eV": -3.32, "lower_mark_eV": -4.3, "upper_mark_eV": -2.3}, "Al 3p": {"electrons_per_atom": 2.5, "centre_eV": -3.24, "lower_mark_eV": -5.9, "upper_mark_eV": -0.5}}, "states_at_the_fermi_level_per_eV_per_atom": 0.5, "mean_states_per_eV_per_atom_in_ranges_from_the_fermi_level": {"−1.5 to 0 eV": 0.56, "−0.3 to 0 eV": 0.61, "0 to 0.3 eV": 0.44, "0 to 1.5 eV": 0.29}, "shares_at_the_fermi_level_percent": {"Zr 4d": 45, "Al 3p": 18, "Ir 5d": 13, "Cu 3d": 11, "Pd 4d": 4, "the rest": 9}, "states_at_the_fermi_level_per_eV_per_atom_of_its_element": {"Zr 4d": 0.9, "Ir 5d": 0.5, "Pd 4d": 0.15, "Cu 3d": 0.23, "Al 3p": 0.36}}, "structure": {"cell": {"a": 4.459, "c": 6.31}, "sites": [["Zr", "2g", 0, 0.5, 0.2479], ["Ir", "1a", 0, 0, 0], ["Pd", "1c", 0.5, 0.5, 0.5], ["Cu", "1b", 0.5, 0.5, 0], ["Cu", "1d", 0, 0, 0.5], ["Al", "2g", 0, 0.5, 0.7543]], "relaxed_in": "r²SCAN", "starting_structure": "a calculated one from the Open Quantum Materials Database"}, "ground_state": {"method": "r²SCAN", "program": "our DFT code", "energy_above_hull_meV_per_atom": 76, "magnetic_order": "none"}, "notes_on_the_results": {"notes": ["Within 1.5 eV of the Fermi level the density of states, per eV and atom and averaged over about 0.1 eV, is highest (0.64) at −0.25 eV. Within 1.5 eV of the Fermi level it is lowest (0.14) at +0.50 eV."]}, "run_times": {"this_property": ["Our DFT code, r²SCAN single point with density of states (8 atoms, 384 k-points, 2,475-point k-mesh for the density of states): 26 s on 16 vCPUs (AMD EPYC)."]}}